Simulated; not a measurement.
{"formula": "Y2CuAg", "space_group": "Fm-3m", "property": "relaxed structure and formation energy", "method": {"name": "r²SCAN", "program": "dft", "known_error": "On alloys and other crystals with few anions or none in our tests, it missed measured formation enthalpies by 0.05 eV per atom and volumes by 1.5% on average. Its competing phases and elements may have used any of our builds. Put on one zero, their energies agreed within 0.13 meV per atom in nine of ten, but about one magnetic run in fifty ended in another state."}, "notes": ["A learned potential took the relaxation's first steps, and DFT finished it. No distortion of lower symmetry was looked for, except any that an order of spins or orbitals brings, so the crystal may be unstable against one.", "The hull is built from a list of measured and predicted phases of these elements, in the same method. Most of those were relaxed by a learned potential and then loosely by DFT, which in a few left the potential's cell as it was.", "In our tests the cohesive energies of 22 transition metals missed by 0.4 eV per atom on average, and a compound carries its elements' errors in proportion.", "The states at the Fermi level are averaged over about 0.1 eV.", "The formation energy is relative to hcp Y (ferromagnetic in r²SCAN, unlike the real metal; the moments lower that metal by about 40 meV per Y atom), fcc Cu and fcc Ag."], "caution": "Some of these results are doubtful; see the notes after them.", "values": {"formation_energy_eV_per_atom": -0.253, "energy_above_hull_meV_per_atom": 29, "cohesive_energy_eV_per_atom": 4.0, "band_gap_eV": 0.0, "states_at_fermi_level_per_eV_per_atom": 0.56, "unenhanced_sommerfeld_coefficient_mJ_per_K2_per_mol_of_atoms": 1.32, "density_g_per_cm3": 6.48, "volume_Å3_per_atom": 22.38, "magnetic_order": "none", "dimensions_of_bonding": 3, "is_polar": false, "nearest_neighbours_Å": {"Y–Ag": 3.07, "Y–Cu": 3.07}, "neighbours": {"Y": "4 Ag at 3.07 Å, 4 Cu at 3.07 Å and 6 Y at 3.55 Å", "Cu": "8 Y at 3.07 Å and 6 Ag at 3.55 Å", "Ag": "8 Y at 3.07 Å and 6 Cu at 3.55 Å"}, "lowest_mixture_of_other_formulas": [{"formula": "YAg", "space_group": "Pm-3m", "share_of_atoms": 0.5, "formation_energy_eV_per_atom": -0.323, "structure_is_from": "the Materials Project"}, {"formula": "YCu", "space_group": "Pnma", "share_of_atoms": 0.5, "formation_energy_eV_per_atom": -0.242, "structure_is_from": "the Materials Project"}], "energy_above_that_mixture_meV_per_atom": 29}, "structure": {"cell": {"a": 7.101}, "sites": [["Y", "8c", 0.25, 0.25, 0.25], ["Cu", "4a", 0, 0, 0], ["Ag", "4b", 0.5, 0.5, 0.5]], "relaxed_in": "r²SCAN", "before_relaxation": {"source": "a calculated one from the Alexandria database", "space_group": "Fm-3m", "cell": {"a": 7.15}, "sites": [["Y", "8c", 0.25, 0.25, 0.25], ["Cu", "4a", 0, 0, 0], ["Ag", "4b", 0.5, 0.5, 0.5]]}}, "notes_on_the_results": {"notes": ["Another structure of this formula, one built by analogy with a form of Tb₂CuAg, in space group P4/mmm, lies 18 meV per atom below the crystal. That structure has a formation energy of −0.271 eV per atom and 22.3 Å³ per atom, and is listed with 4 atoms in its primitive cell. On its own mesh of k-points, that structure's gap is zero in r²SCAN.", "No lower state came from starting with parallel or opposed spins."]}, "run_times": {"relaxation_and_ground_state": ["The learned potential PET-MAD, first guess at the structure, which DFT may not use (4 atoms): 14 s on 4 vCPUs (AMD EPYC).", "r²SCAN single point, 12 runs: from 4 s (4 atoms, 432 k-points, light settings) to 21 s (8 atoms, 216 k-points, spin-polarised, light settings) on 4 vCPUs (Intel Xeon), summing to 2.0 min.", "r²SCAN relaxation, 2 runs (4 atoms, 4 steps): 7 s (432 k-points) and 15 s (13×13×13 k-mesh) on 4 vCPUs (Intel Xeon).", "r²SCAN single point with band energies (4 atoms, 8×8×8 k-mesh, bands at 96 k-points): 7 s on 4 vCPUs (Intel Xeon).", "Together these used 11 vCPU-minutes."]}}